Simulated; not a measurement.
{"formula": "VTe", "space_group": "P4/nmm", "property": "magnetocrystalline anisotropy and orbital moments", "method": {"name": "r²SCAN with spin–orbit coupling, in the projected form, by second variation", "program": "dft", "known_error": "Our tests hardly cover such a crystal, and so don't give its error. r²SCAN has no unique form for spins that can tilt. On 60 random magnets with small cells, in the DFT code but with older PAW data and coarser k-meshes, the spin–orbit part in its multicollinear form, which we trust less, differed from the projected form's by a median of 21%, and had the other sign for 6. In the projected form, second variation came within 10% of self-consistent runs for 56 of the 58 of those that had both."}, "notes": ["These values belong to the calculated collinear order, which may well not be the real one, and another order would have others.", "In the calculated order, spins are opposed in half of the V–V pairs at 2.75 Å and in all at 3.89 Å. The real crystal's pattern can be another.", "The anisotropy is for 0 K, and includes the dipolar energy. We haven't tested the orbital moments against measurements.", "The remaining notes are on the crystal's structure and ground state.", "The ground state's two gaps alone don't show whether spin–orbit coupling has inverted the bands.", "r²SCAN+rVV10 can choose the wrong magnetic order, or give one to a crystal that really has none."], "caution": "Some of these results are doubtful; see the notes after them.", "structure": {"origin_choice": 2, "cell": {"a": 3.893, "c": 6.714}, "sites": [["V", "2a", 0.75, 0.25, 0], ["Te", "2c", 0.25, 0.25, 0.2773]], "relaxed_in": "r²SCAN+rVV10", "starting_structure": "a calculated one from the Alexandria database"}, "values": {"anisotropy_constant_MJ_per_m3": 0.96, "anisotropy_energy_meV_per_magnetic_atom": 0.3, "easy_axis": "[1 −1 0]", "hard_axis": "[110]", "direction_is_clear_of_the_known_error": null, "orbital_moments_μB": {"spins along [1 −1 0]": {"V": 0.013}, "spins along c": {"V": -0.016}}}, "ground_state": {"method": "r²SCAN+rVV10", "program": "dft", "energy_above_hull_meV_per_atom": 307, "magnetic_order": "antiferromagnetic"}, "notes_on_the_results": {"notes": ["These values may be far off, even in sign, since it is an insulator whose V has 1 of one spin's d orbitals, and none of the other's, over 80% full.", "Spin–orbit coupling is added to the collinear state by second variation. In r²SCAN the spin moments within atomic spheres are V ±1.76 μB. Without spin–orbit coupling, and on a rough k-mesh, the gap is about 0.3 eV.", "The easiest direction comes out as [1 −1 0]. Spins along c cost 0.305 meV per magnetic atom more, and along [110], the hardest, 0.495. The barrier between the first two is K = 0.96 MJ/m³, to within about 0.01 from the k-points and their smearing. In our tests on insulators semilocal functionals have missed by as much as this K, so which direction is easiest is in some doubt. The order has less symmetry than the crystal, and these directions are for one of its domains.", "In meV per magnetic atom, the energy along c less that along [1 −1 0] is made of +0.281 from spin–orbit coupling in second variation and +0.024 from the dipolar fields between the atoms (without a sample's shape). Half the change in each element's spin–orbit energy is V +0.089, Te +0.198. That splits what two elements cause together equally between them, and would add up to the first part if second order were exact.", "Orbital moments are means over a site's atoms, projected on orthogonalised (Löwdin) atomic orbitals, in second variation, and positive where parallel to the atom's spin.", "The dipolar part is summed over the spin density of the run without spin–orbit coupling. It leaves out each atom's field on itself, taking an atom to be all the points that lie nearest to it. With touching spheres as the atoms, it would be +0.025 meV per magnetic atom, in place of +0.024.", "In its projected form, r²SCAN sees the spin density only along the direction that is being tested, so a tilt of the spins away from that direction has no exchange field.", "The finest k-mesh has 600 points, with a smearing of 0.05 eV. The directions are compared by their free energies at that smearing. The PAW data and the cutoff, of 429 eV, are the defaults of the DFT code.", "The remaining notes are on the crystal's structure and ground state.", "The crystal's relaxation began in space group Pmmn with 4 atoms in the primitive cell, and ended within 0.03 Å of the higher symmetry of space group P4/nmm.", "The crystal lies 307 meV per atom above another structure of this formula, in space group P6_3/mmc.", "In its magnetic order, a distortion strains the crystal by up to 0.7%, which is averaged out in the structure that is given.", "Calculated moments can open a gap as narrow as this crystal's in one that is really a metal, as r²SCAN's do in TaSe₂, though a real gap may also be wider."]}, "run_times": {"this_property": ["r²SCAN single point (8 atoms, 75 k-points, spin-polarised): 17 s on 4 vCPUs (Intel Xeon).", "NumPy and SciPy, dipolar sum over the spin density: 5 s on 4 vCPUs (Intel Xeon).", "r²SCAN single point with force-theorem magnetic anisotropy, continued from the converged state (8 atoms, 75 k-points, 600-point k-mesh for the non-self-consistent bands, spin-polarised): 3.7 min on 4 vCPUs (Intel Xeon).", "Together these used 16 vCPU-minutes."]}}